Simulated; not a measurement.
{"series": "A free film of polar orthorhombic (Pca2₁) ZrO2 with (011) faces, 8 layers of cations thick, in a 1×2 cell, at its crystal's own lattice", "what_changes": "what cancels the polarisation's bound charge", "about": "These values are gathered from the members' own records, and the series may have further members that aren't given here. A pair of members is compared in the methods that have both. The methods disagree on it if two put it in opposite orders, each by more than any stated margin, and it's otherwise too close to tell if one is within that margin. Signs are counted likewise. A percentage is null where the mean size is within the margin. Agreement between methods doesn't show that they're right.", "quantities": [{"quantity": "the film's energy over the compound's usual crystal, against free HF and H2O at 0 K, in meV per cation", "methods_and_checks": ["Single points, in VASP unless another code is named, on r²SCAN+rVV10 structures that the learned potential PET-MAD searched, at 0 K with static nuclei. One-shot HSE06 is HSE06's energy and levels on r²SCAN+rVV10's orbitals, without self-consistency. It hasn't been checked against measurements. A search with twice the effort, from another seed, found a lower form, by over 0.02 J/m², in 3 of 34 films with an ending or moved ions that keep their phase. The largest gain was 0.09 J/m², or 8% of their mean surface energy. The records give the forms so found, but a film with no such start may have missed as much."], "members": [{"member": "1 × (F⁻ added on the polarisation's positive face and O replaced by F on its negative one)", "note": "A film that we count as having left this phase is 0.00 J/m² lower in r²SCAN+rVV10. Its faces have over 11 μC/cm² of uncancelled charge. The bare film that its change counts from is only metastable, 0.37 J/m² over one that has left the phase, in r²SCAN+rVV10.", "r²SCAN+rVV10": 464.0, "r²SCAN": 405.8, "PBEsol": 385.0, "LDA": 438.4, "one-shot HSE06": 385.0}, {"member": "3 × (F⁻ added on the polarisation's positive face and O replaced by F on its negative one)", "note": "Its faces have over 11 μC/cm² of uncancelled charge. The bare film that its change counts from is only metastable, 0.37 J/m² over one that has left the phase, in r²SCAN+rVV10. It seems to have split into two opposed polar domains, so no shift is given.", "r²SCAN+rVV10": 272.8, "r²SCAN": 226.8, "PBEsol": 222.8, "LDA": 254.0, "one-shot HSE06": 226.6}], "agreement": {"margin": 3.0, "all methods": {"on_each_member's_sign": {"agree": 2, "disagree": 0}, "on_each_pair's_order": {"agree": 1, "disagree": 0}}, "r²SCAN against r²SCAN+rVV10": {"on_each_member's_sign": {"agree": 2, "disagree": 0}, "on_each_pair's_order": {"agree": 1, "disagree": 0}, "mean_difference": -52.1, "mean_absolute_difference_as_percent_of_the_mean_size": 14.1, "mean_absolute_difference_in_changes_between_members_as_percent_of_their_mean_size": 6.4}, "PBEsol against r²SCAN+rVV10": {"on_each_member's_sign": {"agree": 2, "disagree": 0}, "on_each_pair's_order": {"agree": 1, "disagree": 0}, "mean_difference": -64.5, "mean_absolute_difference_as_percent_of_the_mean_size": 17.5, "mean_absolute_difference_in_changes_between_members_as_percent_of_their_mean_size": 15.2}, "LDA against r²SCAN+rVV10": {"on_each_member's_sign": {"agree": 2, "disagree": 0}, "on_each_pair's_order": {"agree": 1, "disagree": 0}, "mean_difference": -22.2, "mean_absolute_difference_as_percent_of_the_mean_size": 6.0, "mean_absolute_difference_in_changes_between_members_as_percent_of_their_mean_size": 3.6}, "one-shot HSE06 against r²SCAN+rVV10": {"on_each_member's_sign": {"agree": 2, "disagree": 0}, "on_each_pair's_order": {"agree": 1, "disagree": 0}, "mean_difference": -62.6, "mean_absolute_difference_as_percent_of_the_mean_size": 17.0, "mean_absolute_difference_in_changes_between_members_as_percent_of_their_mean_size": 17.2}}}, {"quantity": "the film's gap, in eV", "methods_and_checks": [{"for": ["1 × (F⁻ added on the polarisation's positive face and O replaced by F on its negative one)", "1 × (O²⁻ added on the polarisation's positive face and O²⁻ taken off on its negative one)", "3 × (F⁻ added on the polarisation's positive face and O replaced by F on its negative one)"], "about": "Single points, in VASP unless another code is named, on r²SCAN+rVV10 structures that the learned potential PET-MAD searched, at 0 K with static nuclei. One-shot HSE06 is HSE06's energy and levels on r²SCAN+rVV10's orbitals, without self-consistency. The crystals' ionisation energies in HSE06, one-shot or self-consistent, against 9 from photoemission on oxides and GaN: 7% off on average (our mark is 10%), and 3 are too large in size; the changes between them are 71% off (mark 50%), and 24 of 27 go the right way. This missed our marks. A search with twice the effort, from another seed, found a lower form, by over 0.02 J/m², in 3 of 34 films with an ending or moved ions that keep their phase. The largest gain was 0.09 J/m², or 8% of their mean surface energy. The records give the forms so found, but a film with no such start may have missed as much. One-shot gaps are wider than self-consistent ones by 10% in TiO2, 32% in CeO2, and within 5% of them in our other compounds that had both."}, {"for": ["1 × (OH⁻ added on the polarisation's positive face and H⁺ added on its negative one)", "3 × (OH⁻ added on the polarisation's positive face and H⁺ added on its negative one)"], "about": "Single points, in VASP unless another code is named, on r²SCAN+rVV10 structures that the learned potential PET-MAD searched, at 0 K with static nuclei. One-shot HSE06 is HSE06's energy and levels on r²SCAN+rVV10's orbitals, without self-consistency. The crystals' ionisation energies in HSE06, one-shot or self-consistent, against 9 from photoemission on oxides and GaN: 7% off on average (our mark is 10%), and 3 are too large in size; the changes between them are 71% off (mark 50%), and 24 of 27 go the right way. This missed our marks. A search with twice the effort, from another seed, found a lower form, by over 0.02 J/m², in 3 of 34 films with an ending or moved ions that keep their phase. The largest gain was 0.09 J/m², or 8% of their mean surface energy. The records give the forms so found, but a film with no such start may have missed as much. With hydrogen on the faces, the levels depend on which of several nearly tied arrangements is lowest. In 33 of our first 94 watered films with several forms, those within 0.1 eV of each other differed by over 0.5 eV in the vacuum's step, and by up to 1.9 eV, or 30% of an ionisation energy. One-shot gaps are wider than self-consistent ones by 10% in TiO2, 32% in CeO2, and within 5% of them in our other compounds that had both."}], "members": [{"member": "1 × (F⁻ added on the polarisation's positive face and O replaced by F on its negative one)", "note": "A film that we count as having left this phase is 0.00 J/m² lower in r²SCAN+rVV10. Its faces have over 11 μC/cm² of uncancelled charge. The bare film that its change counts from is only metastable, 0.37 J/m² over one that has left the phase, in r²SCAN+rVV10.", "r²SCAN+rVV10": 3.98, "one-shot HSE06": 5.19}, {"member": "1 × (OH⁻ added on the polarisation's positive face and H⁺ added on its negative one)", "note": "Its faces have over 11 μC/cm² of uncancelled charge. The bare film that its change counts from is only metastable, 0.37 J/m² over one that has left the phase, in r²SCAN+rVV10.", "r²SCAN+rVV10": 3.98, "one-shot HSE06": 5.2}, {"member": "1 × (O²⁻ added on the polarisation's positive face and O²⁻ taken off on its negative one)", "note": "The bare film that its change counts from is only metastable, 0.37 J/m² over one that has left the phase, in r²SCAN+rVV10.", "r²SCAN+rVV10": 3.28, "one-shot HSE06": 4.45}, {"member": "3 × (F⁻ added on the polarisation's positive face and O replaced by F on its negative one)", "note": "Its faces have over 11 μC/cm² of uncancelled charge. The bare film that its change counts from is only metastable, 0.37 J/m² over one that has left the phase, in r²SCAN+rVV10. It seems to have split into two opposed polar domains, so no shift is given.", "r²SCAN+rVV10": 3.9, "one-shot HSE06": 5.07}, {"member": "3 × (OH⁻ added on the polarisation's positive face and H⁺ added on its negative one)", "note": "A film that we count as having left this phase is 0.01 J/m² lower in r²SCAN+rVV10. Its faces have over 11 μC/cm² of uncancelled charge. The bare film that its change counts from is only metastable, 0.37 J/m² over one that has left the phase, in r²SCAN+rVV10. It seems to have split into two opposed polar domains, so no shift is given.", "r²SCAN+rVV10": 3.84, "one-shot HSE06": 4.99}], "agreement": {"margin": 0.05, "one-shot HSE06 against r²SCAN+rVV10": {"on_each_member's_sign": {"agree": 5, "disagree": 0}, "on_each_pair's_order": {"agree": 9, "disagree": 0, "too_close_to_tell": 1}, "mean_difference": 1.18, "mean_absolute_difference_as_percent_of_the_mean_size": 31.2, "mean_absolute_difference_in_changes_between_members_as_percent_of_their_mean_size": 11.7}}}, {"quantity": "the energy of the change from the bare film, against free HF and H2O at 0 K, in eV for each pair of charges", "methods_and_checks": ["Single points, in VASP unless another code is named, on r²SCAN+rVV10 structures that the learned potential PET-MAD searched, at 0 K with static nuclei. One-shot HSE06 is HSE06's energy and levels on r²SCAN+rVV10's orbitals, without self-consistency. It hasn't been checked against measurements. A search with twice the effort, from another seed, found a lower form, by over 0.02 J/m², in 3 of 34 films with an ending or moved ions that keep their phase. The largest gain was 0.09 J/m², or 8% of their mean surface energy. The records give the forms so found, but a film with no such start may have missed as much."], "members": [{"member": "1 × (F⁻ added on the polarisation's positive face and O replaced by F on its negative one)", "note": "A film that we count as having left this phase is 0.00 J/m² lower in r²SCAN+rVV10. Its faces have over 11 μC/cm² of uncancelled charge. The bare film that its change counts from is only metastable, 0.37 J/m² over one that has left the phase, in r²SCAN+rVV10.", "r²SCAN+rVV10": -4.562, "r²SCAN": -4.579, "PBEsol": -4.214, "LDA": -4.275, "one-shot HSE06": -4.48}, {"member": "3 × (F⁻ added on the polarisation's positive face and O replaced by F on its negative one)", "note": "Its faces have over 11 μC/cm² of uncancelled charge. The bare film that its change counts from is only metastable, 0.37 J/m² over one that has left the phase, in r²SCAN+rVV10. It seems to have split into two opposed polar domains, so no shift is given.", "r²SCAN+rVV10": -3.561, "r²SCAN": -3.436, "PBEsol": -3.134, "LDA": -3.392, "one-shot HSE06": -3.183}], "agreement": {"margin": 0.03, "all methods": {"on_each_member's_sign": {"agree": 2, "disagree": 0}, "on_each_pair's_order": {"agree": 1, "disagree": 0}}, "r²SCAN against r²SCAN+rVV10": {"on_each_member's_sign": {"agree": 2, "disagree": 0}, "on_each_pair's_order": {"agree": 1, "disagree": 0}, "mean_difference": 0.054, "mean_absolute_difference_as_percent_of_the_mean_size": 1.7, "mean_absolute_difference_in_changes_between_members_as_percent_of_their_mean_size": 14.2}, "PBEsol against r²SCAN+rVV10": {"on_each_member's_sign": {"agree": 2, "disagree": 0}, "on_each_pair's_order": {"agree": 1, "disagree": 0}, "mean_difference": 0.387, "mean_absolute_difference_as_percent_of_the_mean_size": 9.5, "mean_absolute_difference_in_changes_between_members_as_percent_of_their_mean_size": 7.9}, "LDA against r²SCAN+rVV10": {"on_each_member's_sign": {"agree": 2, "disagree": 0}, "on_each_pair's_order": {"agree": 1, "disagree": 0}, "mean_difference": 0.228, "mean_absolute_difference_as_percent_of_the_mean_size": 5.6, "mean_absolute_difference_in_changes_between_members_as_percent_of_their_mean_size": 11.8}, "one-shot HSE06 against r²SCAN+rVV10": {"on_each_member's_sign": {"agree": 2, "disagree": 0}, "on_each_pair's_order": {"agree": 1, "disagree": 0}, "mean_difference": 0.23, "mean_absolute_difference_as_percent_of_the_mean_size": 5.7, "mean_absolute_difference_in_changes_between_members_as_percent_of_their_mean_size": 29.6}}}, {"quantity": "the vacuum's level beside the polarisation's negative face, over that beside its positive one, in eV", "methods_and_checks": [{"for": ["1 × (F⁻ added on the polarisation's positive face and O replaced by F on its negative one)", "1 × (O²⁻ added on the polarisation's positive face and O²⁻ taken off on its negative one)", "3 × (F⁻ added on the polarisation's positive face and O replaced by F on its negative one)"], "about": "Single points, in VASP unless another code is named, on r²SCAN+rVV10 structures that the learned potential PET-MAD searched, at 0 K with static nuclei. One-shot HSE06 is HSE06's energy and levels on r²SCAN+rVV10's orbitals, without self-consistency. It hasn't been checked against measurements. A search with twice the effort, from another seed, found a lower form, by over 0.02 J/m², in 3 of 34 films with an ending or moved ions that keep their phase. The largest gain was 0.09 J/m², or 8% of their mean surface energy. The records give the forms so found, but a film with no such start may have missed as much."}, {"for": ["1 × (OH⁻ added on the polarisation's positive face and H⁺ added on its negative one)", "3 × (OH⁻ added on the polarisation's positive face and H⁺ added on its negative one)"], "about": "Single points, in VASP unless another code is named, on r²SCAN+rVV10 structures that the learned potential PET-MAD searched, at 0 K with static nuclei. One-shot HSE06 is HSE06's energy and levels on r²SCAN+rVV10's orbitals, without self-consistency. It hasn't been checked against measurements. A search with twice the effort, from another seed, found a lower form, by over 0.02 J/m², in 3 of 34 films with an ending or moved ions that keep their phase. The largest gain was 0.09 J/m², or 8% of their mean surface energy. The records give the forms so found, but a film with no such start may have missed as much. With hydrogen on the faces, the levels depend on which of several nearly tied arrangements is lowest. In 33 of our first 94 watered films with several forms, those within 0.1 eV of each other differed by over 0.5 eV in the vacuum's step, and by up to 1.9 eV, or 30% of an ionisation energy."}], "members": [{"member": "1 × (F⁻ added on the polarisation's positive face and O replaced by F on its negative one)", "note": "A film that we count as having left this phase is 0.00 J/m² lower in r²SCAN+rVV10. Its faces have over 11 μC/cm² of uncancelled charge. The bare film that its change counts from is only metastable, 0.37 J/m² over one that has left the phase, in r²SCAN+rVV10.", "r²SCAN+rVV10": 0.1, "r²SCAN": 0.1, "PBEsol": 0.09, "LDA": 0.09}, {"member": "1 × (OH⁻ added on the polarisation's positive face and H⁺ added on its negative one)", "note": "Its faces have over 11 μC/cm² of uncancelled charge. The bare film that its change counts from is only metastable, 0.37 J/m² over one that has left the phase, in r²SCAN+rVV10.", "r²SCAN+rVV10": 0.1, "r²SCAN": 0.1, "PBEsol": 0.09, "LDA": 0.09}, {"member": "1 × (O²⁻ added on the polarisation's positive face and O²⁻ taken off on its negative one)", "note": "The bare film that its change counts from is only metastable, 0.37 J/m² over one that has left the phase, in r²SCAN+rVV10.", "r²SCAN+rVV10": 0.23, "r²SCAN": 0.23, "PBEsol": 0.21, "LDA": 0.22}, {"member": "3 × (F⁻ added on the polarisation's positive face and O replaced by F on its negative one)", "note": "Its faces have over 11 μC/cm² of uncancelled charge. The bare film that its change counts from is only metastable, 0.37 J/m² over one that has left the phase, in r²SCAN+rVV10. It seems to have split into two opposed polar domains, so no shift is given.", "r²SCAN+rVV10": -0.25, "r²SCAN": -0.25, "PBEsol": -0.22, "LDA": -0.22}, {"member": "3 × (OH⁻ added on the polarisation's positive face and H⁺ added on its negative one)", "note": "A film that we count as having left this phase is 0.01 J/m² lower in r²SCAN+rVV10. Its faces have over 11 μC/cm² of uncancelled charge. The bare film that its change counts from is only metastable, 0.37 J/m² over one that has left the phase, in r²SCAN+rVV10. It seems to have split into two opposed polar domains, so no shift is given.", "r²SCAN+rVV10": 0.03, "r²SCAN": 0.03, "PBEsol": 0.07, "LDA": 0.08}], "agreement": {"margin": 0.05, "all methods": {"on_each_member's_sign": {"agree": 4, "disagree": 0, "too_close_to_tell": 1}, "on_each_pair's_order": {"agree": 7, "disagree": 0, "too_close_to_tell": 3}}, "r²SCAN against r²SCAN+rVV10": {"on_each_member's_sign": {"agree": 4, "disagree": 0, "too_close_to_tell": 1}, "on_each_pair's_order": {"agree": 9, "disagree": 0, "too_close_to_tell": 1}, "mean_difference": 0.0, "mean_absolute_difference_as_percent_of_the_mean_size": 0.0, "mean_absolute_difference_in_changes_between_members_as_percent_of_their_mean_size": 0.0}, "PBEsol against r²SCAN+rVV10": {"on_each_member's_sign": {"agree": 4, "disagree": 0, "too_close_to_tell": 1}, "on_each_pair's_order": {"agree": 7, "disagree": 0, "too_close_to_tell": 3}, "mean_difference": 0.006, "mean_absolute_difference_as_percent_of_the_mean_size": 15.5, "mean_absolute_difference_in_changes_between_members_as_percent_of_their_mean_size": 15.5}, "LDA against r²SCAN+rVV10": {"on_each_member's_sign": {"agree": 4, "disagree": 0, "too_close_to_tell": 1}, "on_each_pair's_order": {"agree": 7, "disagree": 0, "too_close_to_tell": 3}, "mean_difference": 0.01, "mean_absolute_difference_as_percent_of_the_mean_size": 15.5, "mean_absolute_difference_in_changes_between_members_as_percent_of_their_mean_size": 15.5}}}, {"quantity": "the polar shift in the film's middle, as a percentage of the crystal's", "methods_and_checks": [{"for": ["1 × (F⁻ added on the polarisation's positive face and O replaced by F on its negative one)", "1 × (O²⁻ added on the polarisation's positive face and O²⁻ taken off on its negative one)", "3 × (F⁻ added on the polarisation's positive face and O replaced by F on its negative one)"], "about": "Single points, in VASP unless another code is named, on r²SCAN+rVV10 structures that the learned potential PET-MAD searched, at 0 K with static nuclei. One-shot HSE06 is HSE06's energy and levels on r²SCAN+rVV10's orbitals, without self-consistency. It hasn't been checked against measurements. A search with twice the effort, from another seed, found a lower form, by over 0.02 J/m², in 3 of 34 films with an ending or moved ions that keep their phase. The largest gain was 0.09 J/m², or 8% of their mean surface energy. The records give the forms so found, but a film with no such start may have missed as much."}, {"for": ["1 × (OH⁻ added on the polarisation's positive face and H⁺ added on its negative one)", "3 × (OH⁻ added on the polarisation's positive face and H⁺ added on its negative one)"], "about": "Single points, in VASP unless another code is named, on r²SCAN+rVV10 structures that the learned potential PET-MAD searched, at 0 K with static nuclei. One-shot HSE06 is HSE06's energy and levels on r²SCAN+rVV10's orbitals, without self-consistency. It hasn't been checked against measurements. A search with twice the effort, from another seed, found a lower form, by over 0.02 J/m², in 3 of 34 films with an ending or moved ions that keep their phase. The largest gain was 0.09 J/m², or 8% of their mean surface energy. The records give the forms so found, but a film with no such start may have missed as much. With hydrogen on the faces, the levels depend on which of several nearly tied arrangements is lowest. In 33 of our first 94 watered films with several forms, those within 0.1 eV of each other differed by over 0.5 eV in the vacuum's step, and by up to 1.9 eV, or 30% of an ionisation energy."}], "members": [{"member": "1 × (F⁻ added on the polarisation's positive face and O replaced by F on its negative one)", "note": "A film that we count as having left this phase is 0.00 J/m² lower in r²SCAN+rVV10. Its faces have over 11 μC/cm² of uncancelled charge. The bare film that its change counts from is only metastable, 0.37 J/m² over one that has left the phase, in r²SCAN+rVV10.", "r²SCAN+rVV10": 57.0}, {"member": "1 × (OH⁻ added on the polarisation's positive face and H⁺ added on its negative one)", "note": "Its faces have over 11 μC/cm² of uncancelled charge. The bare film that its change counts from is only metastable, 0.37 J/m² over one that has left the phase, in r²SCAN+rVV10.", "r²SCAN+rVV10": 56.0}, {"member": "1 × (O²⁻ added on the polarisation's positive face and O²⁻ taken off on its negative one)", "note": "The bare film that its change counts from is only metastable, 0.37 J/m² over one that has left the phase, in r²SCAN+rVV10.", "r²SCAN+rVV10": 112.0}, {"member": "3 × (F⁻ added on the polarisation's positive face and O replaced by F on its negative one)", "note": "Its faces have over 11 μC/cm² of uncancelled charge. The bare film that its change counts from is only metastable, 0.37 J/m² over one that has left the phase, in r²SCAN+rVV10. It seems to have split into two opposed polar domains, so no shift is given."}, {"member": "3 × (OH⁻ added on the polarisation's positive face and H⁺ added on its negative one)", "note": "A film that we count as having left this phase is 0.01 J/m² lower in r²SCAN+rVV10. Its faces have over 11 μC/cm² of uncancelled charge. The bare film that its change counts from is only metastable, 0.37 J/m² over one that has left the phase, in r²SCAN+rVV10. It seems to have split into two opposed polar domains, so no shift is given."}]}, {"quantity": "the film's energy over the compound's usual crystal, against free H2O at 0 K, in meV per cation", "methods_and_checks": ["Single points, in VASP unless another code is named, on r²SCAN+rVV10 structures that the learned potential PET-MAD searched, at 0 K with static nuclei. One-shot HSE06 is HSE06's energy and levels on r²SCAN+rVV10's orbitals, without self-consistency. It hasn't been checked against measurements. A search with twice the effort, from another seed, found a lower form, by over 0.02 J/m², in 3 of 34 films with an ending or moved ions that keep their phase. The largest gain was 0.09 J/m², or 8% of their mean surface energy. The records give the forms so found, but a film with no such start may have missed as much."], "members": [{"member": "1 × (OH⁻ added on the polarisation's positive face and H⁺ added on its negative one)", "note": "Its faces have over 11 μC/cm² of uncancelled charge. The bare film that its change counts from is only metastable, 0.37 J/m² over one that has left the phase, in r²SCAN+rVV10.", "r²SCAN+rVV10": 503.6, "r²SCAN": 446.8, "PBEsol": 423.3, "LDA": 474.4, "one-shot HSE06": 425.2}, {"member": "3 × (OH⁻ added on the polarisation's positive face and H⁺ added on its negative one)", "note": "A film that we count as having left this phase is 0.01 J/m² lower in r²SCAN+rVV10. Its faces have over 11 μC/cm² of uncancelled charge. The bare film that its change counts from is only metastable, 0.37 J/m² over one that has left the phase, in r²SCAN+rVV10. It seems to have split into two opposed polar domains, so no shift is given.", "r²SCAN+rVV10": 363.7, "r²SCAN": 325.6, "PBEsol": 306.0, "LDA": 325.4, "one-shot HSE06": 325.7}], "agreement": {"margin": 3.0, "all methods": {"on_each_member's_sign": {"agree": 2, "disagree": 0}, "on_each_pair's_order": {"agree": 1, "disagree": 0}}, "r²SCAN against r²SCAN+rVV10": {"on_each_member's_sign": {"agree": 2, "disagree": 0}, "on_each_pair's_order": {"agree": 1, "disagree": 0}, "mean_difference": -47.4, "mean_absolute_difference_as_percent_of_the_mean_size": 10.9, "mean_absolute_difference_in_changes_between_members_as_percent_of_their_mean_size": 13.4}, "PBEsol against r²SCAN+rVV10": {"on_each_member's_sign": {"agree": 2, "disagree": 0}, "on_each_pair's_order": {"agree": 1, "disagree": 0}, "mean_difference": -69.0, "mean_absolute_difference_as_percent_of_the_mean_size": 15.9, "mean_absolute_difference_in_changes_between_members_as_percent_of_their_mean_size": 16.2}, "LDA against r²SCAN+rVV10": {"on_each_member's_sign": {"agree": 2, "disagree": 0}, "on_each_pair's_order": {"agree": 1, "disagree": 0}, "mean_difference": -33.8, "mean_absolute_difference_as_percent_of_the_mean_size": 7.8, "mean_absolute_difference_in_changes_between_members_as_percent_of_their_mean_size": 6.5}, "one-shot HSE06 against r²SCAN+rVV10": {"on_each_member's_sign": {"agree": 2, "disagree": 0}, "on_each_pair's_order": {"agree": 1, "disagree": 0}, "mean_difference": -58.2, "mean_absolute_difference_as_percent_of_the_mean_size": 13.4, "mean_absolute_difference_in_changes_between_members_as_percent_of_their_mean_size": 28.9}}}, {"quantity": "the energy of the change from the bare film, against free H2O at 0 K, in eV for each pair of charges", "methods_and_checks": ["Single points, in VASP unless another code is named, on r²SCAN+rVV10 structures that the learned potential PET-MAD searched, at 0 K with static nuclei. One-shot HSE06 is HSE06's energy and levels on r²SCAN+rVV10's orbitals, without self-consistency. It hasn't been checked against measurements. A search with twice the effort, from another seed, found a lower form, by over 0.02 J/m², in 3 of 34 films with an ending or moved ions that keep their phase. The largest gain was 0.09 J/m², or 8% of their mean surface energy. The records give the forms so found, but a film with no such start may have missed as much."], "members": [{"member": "1 × (OH⁻ added on the polarisation's positive face and H⁺ added on its negative one)", "note": "Its faces have over 11 μC/cm² of uncancelled charge. The bare film that its change counts from is only metastable, 0.37 J/m² over one that has left the phase, in r²SCAN+rVV10.", "r²SCAN+rVV10": -3.295, "r²SCAN": -3.264, "PBEsol": -2.989, "LDA": -3.124, "one-shot HSE06": -3.193}, {"member": "3 × (OH⁻ added on the polarisation's positive face and H⁺ added on its negative one)", "note": "A film that we count as having left this phase is 0.01 J/m² lower in r²SCAN+rVV10. Its faces have over 11 μC/cm² of uncancelled charge. The bare film that its change counts from is only metastable, 0.37 J/m² over one that has left the phase, in r²SCAN+rVV10. It seems to have split into two opposed polar domains, so no shift is given.", "r²SCAN+rVV10": -2.591, "r²SCAN": -2.382, "PBEsol": -2.247, "LDA": -2.63, "one-shot HSE06": -2.126}], "agreement": {"margin": 0.03, "all methods": {"on_each_member's_sign": {"agree": 2, "disagree": 0}, "on_each_pair's_order": {"agree": 1, "disagree": 0}}, "r²SCAN against r²SCAN+rVV10": {"on_each_member's_sign": {"agree": 2, "disagree": 0}, "on_each_pair's_order": {"agree": 1, "disagree": 0}, "mean_difference": 0.12, "mean_absolute_difference_as_percent_of_the_mean_size": 4.1, "mean_absolute_difference_in_changes_between_members_as_percent_of_their_mean_size": 25.3}, "PBEsol against r²SCAN+rVV10": {"on_each_member's_sign": {"agree": 2, "disagree": 0}, "on_each_pair's_order": {"agree": 1, "disagree": 0}, "mean_difference": 0.325, "mean_absolute_difference_as_percent_of_the_mean_size": 11.0, "mean_absolute_difference_in_changes_between_members_as_percent_of_their_mean_size": 5.4}, "LDA against r²SCAN+rVV10": {"on_each_member's_sign": {"agree": 2, "disagree": 0}, "on_each_pair's_order": {"agree": 1, "disagree": 0}, "mean_difference": 0.066, "mean_absolute_difference_as_percent_of_the_mean_size": 3.6, "mean_absolute_difference_in_changes_between_members_as_percent_of_their_mean_size": 29.8}, "one-shot HSE06 against r²SCAN+rVV10": {"on_each_member's_sign": {"agree": 2, "disagree": 0}, "on_each_pair's_order": {"agree": 1, "disagree": 0}, "mean_difference": 0.284, "mean_absolute_difference_as_percent_of_the_mean_size": 9.6, "mean_absolute_difference_in_changes_between_members_as_percent_of_their_mean_size": 51.6}}}]}